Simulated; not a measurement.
{"formula": "V3Ga", "space_group": "Pm-3n", "property": "sound speeds, the Debye temperature, and rough estimates of the thermal conductivity", "method": {"name": "Christoffel's equation for sound, starting from the crystal as relaxed in AM05", "program": "VASP 6.6.1", "run_in": "AM05", "by_quantity": ["Debye temperature, longitudinal speed of sound, transverse speed of sound: AM05, from the elastic constants"], "in_general": "The elastic constants, from strained cells in the ground state's own method, give the speeds and the Debye temperature. Cahill's model gives the conductivity of a glass, and Slack's formula a rough one for the crystal, with no scattering calculated and the anharmonicity guessed from Poisson's ratio. In our test on 51 measured crystals, with r²SCAN's elastic constants, Slack's was typically off by a factor of 2.6, either way. The ground state's own program gives the stresses. Our own scripts fit the elastic constants to them, and apply the published formulas."}, "structure": {"cell": {"a": 4.719}, "sites": [["V", "6c", 0.25, 0, 0.5], ["Ga", "2a", 0, 0, 0]], "relaxed_in": "AM05", "starting_structure": "a calculated one from the Materials Project"}, "values": {"longitudinal_sound_speed_of_a_polycrystal_in_km/s": 5.48, "shear_sound_speed_of_a_polycrystal_in_km/s": 1.63, "Debye_mean_of_the_sound_speeds_in_km/s": 1.85, "highest_sound_speed_in_any_direction_in_km/s": 5.57, "lowest_sound_speed_in_any_direction_in_km/s": 1.34, "acoustic_impedance_of_a_polycrystal_in_MRayl": 38.5, "Debye_temperature_from_the_elastic_constants_in_K": 234, "least_lattice_thermal_conductivity_at_300_K_by_Cahill's_model_in_W/(m_K)": 0.76, "lattice_thermal_conductivity_at_300_K_by_Slack's_formula_in_W/(m_K)": null}, "notes_on_the_results": {"notes": ["Sound, from the elastic constants by VASP's AM05: in a polycrystal 5.48 km/s lengthwise and 1.63 in shear, from a bulk modulus of 186 GPa, a shear modulus of 18.7 GPa and a density of 7.03 g/cm³. Its acoustic impedance is 38.5 MRayl.", "The three waves' speeds in km/s are 5.37, 1.85 and 1.85 along a. Over all directions they range from 1.34 to 5.57.", "Debye temperature: 234 K, from a mean speed of 1.85 km/s, which is over the single crystal's directions and weights the slowest waves most.", "Cahill's model gives 0.76 W/(m K) at 300 K for the conductivity that its lattice would have as a glass, which is roughly the least that it could have.", "In AM05 it is a metal, whose electrons carry and scatter heat, so Slack's estimate is left out."]}, "run_times": {"this_calculation": ["The learned potential PET-OMat, finite-difference Hessian to precondition DFT's relaxation, 2 runs (8 atoms): 11 to 12 s each on 4 vCPUs (Intel Xeon).", "VASP, AM05 relaxation in a fixed cell for the elastic constants, 2 runs (8 atoms, 14×14×14 k-mesh): 20 min (4 steps) and 20 min (5 steps) on 16 vCPUs.", "Together these used 11 vCPU-hours."]}}